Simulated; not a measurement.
{"material": "amorphous In₆₄Zn₂₂Sn₁₄ oxide", "nominal_atomic_percent": {"In": 26.02, "O": 59.35, "Sn": 5.69, "Zn": 8.94}, "how_its_cells_were_made": "The learned potential PET-MAD-S 1.6 cooled 6 melts of about 100 atoms (starting temperature 3200 to 3400 K) at 70 to 230 K/ps, with its pressure corrected to DFT's, to 45% of their starting temperature, and then to 300 K in a few ps. VASP, in r²SCAN+rVV10 without spin, then relaxed each glass's atoms and volume at 0 K. Springs kept the hot anions from pairing. So fast a quench leaves more disorder than a real glass has, and the composition may really crystallise or unmix.", "cell": "Number 4 of 6. One cell's values scatter about the glass's.", "atoms_in_the_cell": {"In": 26, "O": 60, "Sn": 6, "Zn": 9}, "structure": {"method": "A learned potential's quench, last relaxed in r²SCAN+rVV10 by our DFT code.", "cubic_cell_side_angstrom": 10.933, "positions_angstrom": {"In": [[5.78, 2.84, 5.32], [3.02, 7.64, 5.92], [1.25, 1.67, 4.19], [10.04, 7.18, 0.76], [8.19, 6.63, 9.21], [7.87, 3.02, 8.51], [3.91, 2.91, 9.32], [0.77, 9.67, 5.87], [0.52, 4.69, 2.46], [7.99, 0.77, 6.06], [2.59, 4.1, 6.35], [7.26, 5.52, 6.1], [5.83, 8.35, 7.61], [6.49, 0.24, 9.58], [1.03, 9.87, 0.72], [6.18, 8.91, 4.28], [8.73, 8.38, 6.37], [9.46, 9.72, 3.52], [6.61, 1.06, 2.56], [3.05, 6.18, 0.96], [2.16, 0.48, 9.0], [1.73, 8.17, 8.78], [6.17, 7.0, 1.31], [10.64, 6.03, 5.82], [0.02, 2.51, 7.58], [0.66, 4.87, 9.36]], "O": [[5.82, 0.9, 6.05], [3.84, 3.25, 4.68], [2.41, 1.05, 2.58], [9.29, 2.35, 6.32], [7.95, 8.76, 8.37], [0.95, 5.82, 4.18], [4.62, 7.34, 10.81], [9.8, 3.38, 9.12], [6.21, 6.43, 8.38], [8.29, 10.85, 2.22], [10.17, 8.11, 4.81], [9.48, 5.42, 1.82], [5.85, 10.23, 0.39], [8.96, 6.38, 7.15], [3.59, 1.47, 7.85], [4.38, 6.71, 2.6], [6.13, 4.81, 4.4], [2.92, 0.32, 5.07], [0.01, 10.92, 4.39], [10.6, 8.81, 2.0], [0.17, 0.78, 0.74], [5.18, 10.16, 8.31], [8.1, 2.62, 0.99], [6.8, 7.55, 5.82], [2.31, 6.25, 9.79], [4.64, 9.07, 5.76], [2.3, 9.96, 7.35], [6.74, 3.73, 6.96], [7.62, 4.63, 10.04], [3.93, 4.46, 7.92], [0.12, 0.71, 8.76], [2.85, 9.28, 1.7], [7.21, 8.18, 2.67], [2.92, 4.34, 2.19], [7.91, 9.92, 5.01], [0.44, 3.98, 0.45], [1.13, 6.67, 1.53], [6.54, 5.05, 1.78], [7.48, 2.05, 4.23], [0.72, 4.79, 7.19], [3.77, 7.57, 7.94], [5.22, 10.5, 3.27], [1.43, 2.42, 6.07], [7.95, 7.6, 0.18], [3.52, 5.78, 5.37], [2.53, 9.64, 10.09], [8.01, 0.82, 8.19], [1.07, 7.64, 6.83], [3.05, 1.61, 10.77], [9.92, 10.0, 6.96], [10.87, 8.94, 9.89], [1.66, 3.01, 9.06], [8.88, 5.04, 4.76], [6.05, 2.33, 9.71], [10.12, 6.22, 9.88], [8.46, 10.68, 10.51], [2.14, 8.76, 4.32], [4.57, 4.58, 10.62], [5.35, 2.47, 1.75], [10.77, 2.95, 3.37]], "Sn": [[6.38, 3.62, 0.4], [4.35, 6.02, 9.11], [3.23, 10.31, 3.35], [4.13, 10.91, 6.65], [9.56, 10.26, 8.92], [4.25, 5.0, 3.67]], "Zn": [[9.34, 4.11, 0.19], [1.09, 2.26, 10.9], [4.17, 9.39, 0.19], [0.93, 7.6, 3.3], [9.25, 3.09, 4.52], [9.26, 1.09, 0.88], [7.99, 5.16, 3.05], [7.61, 9.43, 0.93], [3.42, 2.4, 1.64]]}}, "density": {"method": "The volume that VASP's r²SCAN+rVV10 gave after the learned potential's quench.", "known_error": "It was 4% from the measured density (root mean square) in 45 oxide glasses and dense films.", "g_per_cm3": 6.67}, "thermal_conductivity": {"method": "Calculated by the harmonic theory of Allen and Feldman, in r²SCAN+rVV10 without spin, by our plane-wave PAW DFT code. That relaxed the cell's atoms again at its volume, to 0.003 eV/Å, and found its force constants by perturbation theory, at 500 eV and Γ. They were interpolated to 4×4×4 wavevectors, with the long-ranged forces of the Born charges. A mode's diffusivity sums its couplings to the others by the heat flux, and we gave that sum's delta function a Gaussian's standard deviation of 0.98 meV, which is four spacings of the lower half of the modes. The modes have Bose–Einstein statistics, and the structure is frozen at every temperature. Anharmonicity, the long free paths of sound waves, any electrons' heat and a film's interfaces are left out.", "known_error": "It usually reads low, and it failed its check on films. For about 55 bulk oxide glasses at room temperature, it gave a median 0.8 of the measured value, and 0.65 to 1.1 for eight in ten. About a quarter of those were measured as diffusivities, which we multiplied by our own heat capacities. For 19 oxide and nitride films the median was 0.8 too, but that range was 0.5 to 1.6, and it predicted the changes between one laboratory's films no better than assuming none. In–Zn and In–Ga–Zn oxides read 0.45 to 0.75, and no oxide of Hf or Zr could be checked. Other temperatures are nearly unchecked, and the cold values can be much lower still, as Si₃N₄'s was at 100 K.", "at_300_k_w_per_m_k": 0.798, "along_x_y_and_z_at_300_k_w_per_m_k": [0.79, 0.774, 0.832], "by_temperature_w_per_m_k": {"100 K": 0.46, "150 K": 0.598, "200 K": 0.692, "250 K": 0.755, "300 K": 0.798, "400 K": 0.85, "500 K": 0.878, "600 K": 0.894}}, "dielectric_response": {"method": "Perturbation theory in r²SCAN+rVV10 by our DFT code, on a shifted 2×2×2 mesh, with the ions' part from the harmonic modes at Γ. One soft mode can dominate that part in a cell.", "known_error": "These weren't themselves checked against measurements. In 356 oxide cells both constants were a median 2% above those of a method in VASP, whose static constant erred by about 25% against measured oxides. That one was 1.6 to 1.8 times too high for five of nine films with much La or Zr, and only 0.4 to 0.6 of the four highest measured constants, those of Nb₂O₅, SrTa₂O₆, LaLuO₃ and a bismuth borate.", "electronic_dielectric_constant": 4.44, "static_dielectric_constant": 15.7, "mean_born_charges_e": {"In": 3.25, "O": -2.13, "Sn": 4.0, "Zn": 2.17}}, "notes_on_the_results": {"remarks": ["3 of the 6 melts showed Bragg peaks at first, and ended amorphous only when cooled again, faster."]}, "run_times": ["r²SCAN+rVV10 relaxation, perturbation theory with a field and Allen–Feldman sums in our DFT code (101 atoms): 723 s on 16 vCPUs (AMD EPYC)."]}